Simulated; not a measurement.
{"reaction": "W(NEt2)6 + H2O → W(NEt2)5(OH) + HNEt2", "what": "Exchange of NEt2 in hexakis(diethylamido)tungsten with H2O, in the gas", "ligands": {"NEt2": "diethylamido", "OH": "hydroxo"}, "about": "Each species is calculated as one uncharged molecule in vacuum, in its lowest form found, whatever its form in a real solid, liquid or vapour. Molecules are chosen to fill series, and some have never been made.", "series": ["Exchange of X in WX6 with H2O, in the gas"], "method": {"program": "The DFT code, in Gaussian basis sets, with all electrons and scalar relativity (X2C).", "structures": "Shapes, conformers and spins were searched with the learned potential OrbMol-v2. The lowest few of each spin were then relaxed in PBE0-D3(BJ), which also gave the harmonic vibrations. That used x2c-TZVPPall on C and H, and the energies' basis on other atoms.", "energies": "Single points on those structures, each with a search for lower electronic states, in x2c-TZVPPall (quadruple zeta from K on) with added diffuse functions, and with no counterpoise correction. Open shells are unrestricted, and so is a singlet where that lowers it. Each species has the spin that is lowest in ωB97M-V, which is the main method. ωB97M(2) is a double hybrid.", "thermal_terms": "An ideal gas at 1 bar, of rigid rotors with PBE0-D3(BJ)'s unscaled harmonic vibrations. The entropy of modes under about 100 cm⁻¹ is damped by Grimme's formula. Only one conformer counts, so entropies and free energies of floppy molecules are rough. All the methods share these terms, and the spin–orbit shift.", "charges_and_bond_orders": "Intrinsic charges and spin populations come from the DFT code's own form of intrinsic atomic orbitals, and bond orders are Wiberg–Mayer indices in similar orbitals.", "spin_orbit_coupling": "Its shift is that of self-consistent two-component PBE0, in a triple-zeta basis with spin–orbit core potentials on heavy atoms. A light degenerate radical has its first-order lowering instead, and a free F, Cl or Br atom has its hydride's shift plus that lowering (an atom's from the DFT code's built-in PBE atom)."}, "check_against_measurements": "This reaction counts as unchecked, as the check had too few cases like it. On 30 measured exchange enthalpies (nearly all the mean, per ligand, of replacing all of a centre's halides, methyls or hydrides with HF or water), ωB97M-V is off by a mean of 5 kJ/mol (11%), and passes the marks that were set beforehand.", "check_of_the_search": "Of 139 random reactions that were searched again, with 2.5 times the effort and other random starts, 0 of 263 species and 2 of 32 saddles came out over 4 kJ/mol lower. The largest fall in a barrier was 41 kJ/mol (13%). The reaction enthalpies moved by a mean of 0.1 kJ/mol (0.04%). That leaves out 1 whose repeat hadn't ended.", "products_less_reactants": {"enthalpy_at_298_K_kJ_per_mol": {"ωB97M-V": -81.9, "PBE0-D3(BJ)": -73.0, "r²SCAN-D4": -85.1, "ωB97M(2)": -67.6}, "agreement": "The 4 values agree on its sign. They span 17 kJ/mol, or 21% of ωB97M-V's.", "its_parts_kJ_per_mol": {"ωB97M-V electronic energy": -80.0, "spin–orbit shift": 0.1, "PBE0-D3(BJ) zero-point energy": 1.2, "heating to 298 K": -3.2}, "PBE0-D3(BJ)_entropy_at_298_K_J_per_mol_K": 67, "ωB97M-V_Gibbs_energy_at_1_bar_kJ_per_mol": {"298 K": -102, "500 K": -116, "700 K": -131}, "D3(BJ)_dispersion's_part_of_PBE0's_value_kJ_per_mol": 43.8}, "barrier": {"path": "One step, in the reactant's spin, in which one molecule of the co-reactant binds to the centre, and passes a hydrogen to the leaving ligand's donor atom. No other mechanism was searched, and one may be faster. Any complex of the two reactants isn't calculated here. Where a Lewis acid meets a base such as NH3 or H2O, the barrier from their complex can be higher by 100 kJ/mol or more.", "search": "It's the lowest found in 48 tries with the learned potential OrbMol-v2, refined in PBE0-D3(BJ). Only the potential's own saddle, which lies close by, was followed downhill to both sides.", "check_against_measurements": "This kind of step is unchecked, as the check had no such case. A check on 9 measured activation energies (of β-hydride elimination from alkyls of B, Al and Ga, and of the decay of SiH4, Si2H6 and GeH4) missed its marks, as only 5 gave a saddle in PBE0. With ωB97M-V added for such saddles, 9 of the same cases give one, and ωB97M-V is off by a mean of 10 kJ/mol (6.3%), and most on Si2H6, whose saddle lies under its products. Its changes between like molecules are 83% off, and too few are clear for a verdict.", "from_the_separate_reactants_to_the_saddle_without_tunnelling": {"enthalpy_at_298_K_kJ_per_mol": {"ωB97M-V": 224.1, "PBE0-D3(BJ)": 229.8, "r²SCAN-D4": 212.5, "ωB97M(2)": 221.3}, "agreement": "The 4 values agree on its sign. They span 17 kJ/mol, or 8% of ωB97M-V's.", "its_parts_kJ_per_mol": {"ωB97M-V electronic energy": 218.2, "spin–orbit shift": -0.3, "PBE0-D3(BJ) zero-point energy": 14.8, "heating to 298 K": -8.6}, "PBE0-D3(BJ)_entropy_at_298_K_J_per_mol_K": -176, "ωB97M-V_Gibbs_energy_at_1_bar_kJ_per_mol": {"298 K": 277, "500 K": 310, "700 K": 343}, "D3(BJ)_dispersion's_part_of_PBE0's_value_kJ_per_mol": -14.3}, "saddle_in_PBE0-D3(BJ)": {"imaginary_wavenumber_cm⁻¹": 188, "breaking": [{"bond": "O–H", "length_Å": 1.489, "order": 0.18}, {"bond": "W–N", "length_Å": 2.543, "order": 0.3}], "forming": [{"bond": "N–H", "length_Å": 1.061, "order": 0.68}, {"bond": "W–O", "length_Å": 2.676, "order": 0.27}], "moving_hydrogen's_intrinsic_charge_e": 0.3, "centre's_intrinsic_charge_e": 1.64, "atoms_Å": "W 0.000 0.000 0.000; C 0.844 -4.042 1.133; C 0.508 -3.122 -0.038; N -0.387 -2.023 0.289; C -1.630 -2.596 0.816; C -2.240 -3.779 0.066; H 1.586 -4.775 0.808; H -0.016 -4.594 1.511; H 1.271 -3.483 1.967; H 0.104 -3.738 -0.854; H 1.437 -2.713 -0.400; H -1.463 -2.943 1.846; H -2.376 -1.813 0.903; H -3.205 -4.006 0.525; H -2.416 -3.574 -0.988; H -1.634 -4.683 0.127; C -1.889 1.305 -3.693; C -0.727 0.601 -3.002; N -1.013 -0.155 -1.794; C -2.051 -1.136 -2.070; C -1.667 -2.248 -3.038; H -2.612 0.611 -4.124; H -2.419 1.976 -3.018; H -1.494 1.906 -4.516; H 0.035 1.328 -2.753; H -0.268 -0.064 -3.748; H -2.385 -1.571 -1.138; H -2.933 -0.630 -2.482; H -2.522 -2.908 -3.202; H -0.847 -2.853 -2.649; H -1.371 -1.858 -4.013; C 1.979 3.085 -2.304; C 1.748 2.402 -0.958; N 0.401 1.921 -0.668; C -0.556 2.962 -1.009; C -0.355 4.293 -0.288; H 1.490 4.057 -2.378; H 1.643 2.485 -3.150; H 3.052 3.252 -2.428; H 2.433 1.569 -0.882; H 2.069 3.120 -0.190; H -1.554 2.593 -0.821; H -0.518 3.174 -2.086; H -1.179 4.966 -0.535; H -0.335 4.173 0.794; H 0.569 4.791 -0.585; C 2.866 2.147 2.341; C 1.390 1.859 2.097; N 1.072 0.537 1.597; C 1.524 -0.497 2.535; C 1.176 -0.268 3.999; H 3.310 1.464 3.066; H 3.445 2.087 1.418; H 2.974 3.159 2.735; H 0.852 1.998 3.043; H 0.979 2.584 1.404; H 1.085 -1.435 2.211; H 2.614 -0.606 2.450; H 1.751 0.542 4.450; H 0.111 -0.058 4.089; H 1.407 -1.179 4.556; C -3.224 2.180 2.690; C -2.129 2.211 1.639; N -2.189 1.103 0.675; C -3.367 1.190 -0.189; C -4.472 0.209 0.160; H -3.185 1.237 3.236; H -3.081 2.997 3.401; H -4.218 2.300 2.253; H -2.174 3.156 1.096; H -1.164 2.156 2.136; H -3.765 2.210 -0.142; H -3.059 1.030 -1.221; H -5.320 0.335 -0.516; H -4.128 -0.822 0.065; H -4.824 0.348 1.183; C 3.665 -1.842 0.153; C 3.031 -0.529 -0.286; N 1.683 -0.612 -0.851; C 1.756 -1.234 -2.176; C 2.516 -0.452 -3.237; H 4.673 -1.635 0.520; H 3.107 -2.316 0.957; H 3.762 -2.556 -0.667; H 3.695 -0.075 -1.029; H 2.999 0.147 0.560; H 0.744 -1.418 -2.511; H 2.233 -2.217 -2.086; H 2.129 0.558 -3.346; H 3.586 -0.388 -3.035; H 2.399 -0.963 -4.195; O -1.295 -0.389 2.310; H -2.201 0.268 1.328; H -1.311 -1.280 2.651"}}, "rates": {"method": "Transition-state theory for this one path, with no tunnelling or recrossing, for a free precursor molecule in 100 Pa of the co-reactant. It's capped where the step or its reverse would outrun the collisions of hard spheres 5 Å across. Where the two bind by over about 90 kJ/mol, most of the precursor can be held as their complex, and reacts more slowly than this. It's the forward rate alone, in the high-pressure limit, so a small molecule at a reactor's pressure can be far slower, and a surface far faster. The rates aren't checked against measurements, and an error of 10 kJ/mol changes one 8-fold at 300 °C. The methods share their entropies, whose error can be tenfold too, and isn't in the spread.", "200 °C": {"log10_of_the_rate_per_s": {"ωB97M-V": -23.8, "PBE0-D3(BJ)": -24.4, "r²SCAN-D4": -22.5, "ωB97M(2)": -23.5}, "spread_across_methods_in_powers_of_ten": 1.9, "in_ωB97M-V": {"set_by": "the saddle", "ΔH_kJ_per_mol": 223, "log10_of_the_prefactor_of_exp(−ΔH/RT)_per_s": 0.8}}, "300 °C": {"log10_of_the_rate_per_s": {"ωB97M-V": -19.3, "PBE0-D3(BJ)": -19.8, "r²SCAN-D4": -18.3, "ωB97M(2)": -19.1}, "spread_across_methods_in_powers_of_ten": 1.6, "in_ωB97M-V": {"set_by": "the saddle", "ΔH_kJ_per_mol": 223, "log10_of_the_prefactor_of_exp(−ΔH/RT)_per_s": 1.0}}, "400 °C": {"log10_of_the_rate_per_s": {"ωB97M-V": -16.2, "PBE0-D3(BJ)": -16.6, "r²SCAN-D4": -15.3, "ωB97M(2)": -15.9}, "spread_across_methods_in_powers_of_ten": 1.3, "in_ωB97M-V": {"set_by": "the saddle", "ΔH_kJ_per_mol": 223, "log10_of_the_prefactor_of_exp(−ΔH/RT)_per_s": 1.2}}}, "species": [{"species": "W(NEt2)6", "name": "hexakis(diethylamido)tungsten", "formula": "C24H60N6W", "spin": "singlet", "starts_relaxed": {"by the learned potential": 80, "by DFT, until clearly higher": 2}, "in_PBE0-D3(BJ)": {"bonds_to_the_centre": [{"ligand": "NEt2", "count": 4, "distances_Å": {"W–N": 2.047}, "bond_order": 0.85, "relaxed_force_constant_N_per_m": 245, "ligand's_intrinsic_charge_e": -0.27}, {"ligand": "NEt2", "count": 2, "distances_Å": {"W–N": 2.031}, "bond_order": 0.88, "relaxed_force_constant_N_per_m": 269, "ligand's_intrinsic_charge_e": -0.26}], "angles_degrees": {"N–W–N": [90, 180]}, "centre's_charge_e": {"intrinsic": 1.62, "Bader": 2.73}, "dipole_moment_D": 0.0, "highest_filled_level_eV": -5.31, "orbital_gap_eV": 4.18, "zero_point_energy_kJ_per_mol": 2210.5, "entropy_at_298_K_J_per_mol_K": 964, "strongest_harmonic_infrared_bands_[cm⁻¹,km/mol]": [[892, 416], [1044, 504], [1379, 264], [2997, 398], [3055, 447]], "atoms_Å": "W 0.000 0.000 0.000; C 0.712 -4.000 1.414; C 0.220 -3.095 0.289; N -0.463 -1.872 0.687; C -1.522 -2.167 1.642; C -2.509 -3.262 1.251; H 1.269 -4.834 0.981; H -0.099 -4.422 2.008; H 1.382 -3.478 2.097; H -0.440 -3.694 -0.356; H 1.070 -2.819 -0.325; H -1.078 -2.448 2.609; H -2.076 -1.254 1.820; H -3.288 -3.327 2.014; H -2.999 -3.053 0.300; H -2.046 -4.246 1.172; C -1.701 0.803 -3.798; C -0.497 0.246 -3.050; N -0.782 -0.472 -1.814; C -1.704 -1.574 -2.055; C -1.273 -2.598 -3.097; H -2.375 0.023 -4.157; H -2.276 1.490 -3.175; H -1.351 1.359 -4.670; H 0.173 1.061 -2.801; H 0.057 -0.406 -3.738; H -1.858 -2.078 -1.107; H -2.685 -1.180 -2.354; H -2.019 -3.393 -3.145; H -0.317 -3.055 -2.837; H -1.186 -2.173 -4.098; C -0.245 4.282 -0.330; C -0.510 2.920 -0.962; N 0.463 1.872 -0.687; C 1.813 2.342 -0.969; C 2.041 2.981 -2.336; H 0.659 4.760 -0.708; H -0.153 4.220 0.755; H -1.084 4.946 -0.550; H -1.480 2.571 -0.629; H -0.595 3.068 -2.049; H 2.489 1.502 -0.867; H 2.116 3.074 -0.206; H 3.102 3.215 -2.445; H 1.768 2.311 -3.152; H 1.485 3.908 -2.472; C 2.435 2.167 2.707; C 1.010 1.831 2.287; N 0.782 0.472 1.814; C 1.191 -0.502 2.817; C 0.538 -0.372 4.187; H 2.772 1.585 3.567; H 3.141 2.010 1.891; H 2.484 3.221 2.989; H 0.348 2.045 3.136; H 0.709 2.504 1.492; H 0.976 -1.486 2.416; H 2.279 -0.459 2.955; H 0.788 0.564 4.689; H -0.548 -0.444 4.121; H 0.886 -1.186 4.826; C -4.166 -0.131 0.078; C -3.009 0.809 -0.236; N -1.831 0.678 0.613; C -2.161 1.106 1.968; C -2.468 2.587 2.144; H -4.587 0.033 1.071; H -4.969 0.032 -0.645; H -3.858 -1.172 0.008; H -2.700 0.654 -1.264; H -3.392 1.837 -0.187; H -3.027 0.540 2.337; H -1.333 0.840 2.615; H -2.659 2.792 3.200; H -1.627 3.203 1.829; H -3.350 2.906 1.587; C 3.672 -1.859 0.654; C 3.071 -0.556 0.144; N 1.831 -0.678 -0.613; C 2.098 -1.358 -1.875; C 2.959 -0.596 -2.875; H 4.570 -1.639 1.235; H 2.975 -2.388 1.302; H 3.966 -2.534 -0.151; H 3.833 -0.055 -0.468; H 2.887 0.099 0.988; H 1.147 -1.592 -2.339; H 2.587 -2.323 -1.682; H 2.506 0.358 -3.137; H 3.967 -0.404 -2.506; H 3.056 -1.186 -3.789"}}, {"species": "H2O", "name": "water", "formula": "H2O", "smiles": "O", "spin": "singlet"}, {"species": "W(NEt2)5(OH)", "name": "pentakis(diethylamido)(hydroxo)tungsten", "formula": "C20H51N5OW", "spin": "singlet", "starts_relaxed": {"by the learned potential": 88, "by DFT, until clearly higher": 2}, "in_PBE0-D3(BJ)": {"bonds_to_the_centre": [{"ligand": "NEt2", "count": 2, "distances_Å": {"W–N": 2.03}, "bond_order": 0.88, "relaxed_force_constant_N_per_m": 259, "ligand's_intrinsic_charge_e": -0.26}, {"ligand": "NEt2", "count": 3, "distances_Å": {"W–N": 2.015}, "bond_order": 0.91, "relaxed_force_constant_N_per_m": 276, "ligand's_intrinsic_charge_e": -0.22}, {"ligand": "OH", "count": 1, "distances_Å": {"W–O": 1.975}, "bond_order": 0.71, "relaxed_force_constant_N_per_m": 253, "ligand's_intrinsic_charge_e": -0.44}], "angles_degrees": {"N–W–N": [87, 88, 90, 92, 93, 97, 170, 175], "N–W–O": [84, 86, 87, 91, 177]}, "centre's_charge_e": {"intrinsic": 1.7, "Bader": 2.82}, "dipole_moment_D": 1.93, "highest_filled_level_eV": -5.32, "orbital_gap_eV": 3.94, "zero_point_energy_kJ_per_mol": 1875.9, "entropy_at_298_K_J_per_mol_K": 886, "strongest_harmonic_infrared_bands_[cm⁻¹,km/mol]": [[895, 230], [1047, 379], [3007, 288], [3046, 204], [3053, 166]], "atoms_Å": "W 0.000 0.000 0.000; C 1.501 -3.767 -0.177; C 1.678 -2.525 0.687; N 0.461 -1.766 0.890; C -0.549 -2.526 1.618; C -0.070 -3.267 2.859; H 1.143 -3.516 -1.179; H 0.793 -4.476 0.256; H 2.458 -4.280 -0.293; H 2.403 -1.872 0.213; H 2.108 -2.833 1.649; H -1.344 -1.842 1.905; H -1.022 -3.256 0.948; H 0.451 -2.610 3.557; H 0.597 -4.096 2.621; H -0.935 -3.684 3.379; C -0.622 1.963 -3.402; C -1.263 1.913 -2.022; N -0.300 1.754 -0.945; C 0.571 2.914 -0.813; C -0.133 4.262 -0.729; H -1.396 2.022 -4.171; H 0.028 2.832 -3.522; H -0.033 1.061 -3.570; H -1.956 1.079 -1.981; H -1.860 2.820 -1.864; H 1.277 2.958 -1.653; H 1.175 2.772 0.079; H -0.899 4.275 0.048; H -0.605 4.546 -1.671; H 0.601 5.032 -0.487; C 3.115 1.812 1.691; C 2.824 0.419 1.156; N 1.976 0.395 -0.019; C 2.726 0.629 -1.241; C 3.531 -0.565 -1.735; H 2.199 2.290 2.038; H 3.566 2.451 0.929; H 3.808 1.758 2.534; H 3.779 -0.074 0.932; H 2.361 -0.175 1.944; H 3.407 1.478 -1.091; H 2.028 0.914 -2.025; H 2.867 -1.385 -2.007; H 4.104 -0.286 -2.622; H 4.242 -0.924 -0.987; C -0.484 3.160 2.727; C -1.171 2.039 1.963; N -0.392 0.813 1.792; C 0.037 0.292 3.085; C -1.066 0.048 4.105; H -0.258 2.894 3.760; H -1.144 4.029 2.751; H 0.444 3.462 2.241; H -1.438 2.391 0.972; H -2.115 1.804 2.471; H 0.768 0.983 3.523; H 0.568 -0.636 2.900; H -0.637 -0.429 4.989; H -1.548 0.970 4.433; H -1.838 -0.616 3.712; C -2.453 -2.797 -1.299; C -2.434 -1.284 -1.460; N -1.933 -0.564 -0.298; C -3.031 -0.308 0.621; C -3.942 0.843 0.212; H -3.026 -3.102 -0.420; H -2.909 -3.264 -2.175; H -1.442 -3.191 -1.192; H -1.817 -1.033 -2.323; H -3.453 -0.947 -1.684; H -3.640 -1.218 0.719; H -2.627 -0.103 1.611; H -3.383 1.776 0.143; H -4.413 0.666 -0.756; H -4.739 0.972 0.948; O 0.271 -0.787 -1.791; H 0.362 -1.739 -1.814"}}, {"species": "HNEt2", "name": "diethylamine", "formula": "C4H11N", "smiles": "CCNCC", "spin": "singlet"}], "run_times": ["search over shapes, conformers and spins, with the learned potential OrbMol-v2, 4 runs (3 to 91 atoms): 13 to 5,287 s each on 4 vCPUs (AMD EPYC).", "PBE0-D3(BJ) relaxations and vibrations, in the DFT code, 2 runs (78 to 91 atoms): 162 to 196 s each on one H200.", "single points in four functionals, with PBE0's charges and bond orders, in the DFT code, 3 runs (78 to 94 atoms): 69 to 114 s each on one H200.", "PBE0-D3(BJ) relaxations and vibrations, in the DFT code, 2 runs (3 to 16 atoms): 7 to 40 s each on 4 vCPUs (AMD EPYC).", "single points in four functionals, with PBE0's charges and bond orders, in the DFT code, 2 runs (3 to 16 atoms): 13 to 66 s each on 4 vCPUs (AMD EPYC).", "PBE0 single points without and with spin–orbit coupling, in the DFT code, 3 runs (78 to 94 atoms): 90 to 134 s each on 32 vCPUs (AMD EPYC, Intel Xeon).", "PBE0 single points without and with spin–orbit coupling, in the DFT code, 2 runs (3 to 16 atoms): 3 to 6 s each on 4 vCPUs (AMD EPYC).", "search for the saddle point, with the learned potential OrbMol-v2 (94 atoms): 17,309 s on 4 vCPUs (AMD EPYC).", "PBE0-D3(BJ) saddle search and vibrations, in the DFT code (94 atoms): 114 s on one H200."]}